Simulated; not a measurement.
{"formula": "ZrTa3Co2", "space_group": "Fmm2", "property": "electric field gradients and quadrupole couplings", "method": {"name": "r²SCAN", "program": "dft", "known_error": "In our tests on 74 crystals, 83 quadrupole couplings of various elements lay typically 10% from the measured ones, and within 25% four times in five, though small ones can be far off."}, "notes": ["The gradients are for atoms at rest. Vzz is the tensor's principal value of largest size. A coupling is the size of eQVzz/h, for the isotope's tabulated quadrupole moment Q (Stone, IAEA, INDC(NDS)-0833, 2021). A site's number counts its element's sites in the structure's order.", "Spin–orbit coupling is left out, which can move the gradients at and beside Ta. In our tests it moved some heavy elements' by next to nothing, and Bi's in Bi₂Se₃ by over half.", "The remaining notes are on the crystal's structure and ground state.", "r²SCAN puts the magnetic metals Cr, Fe and Co too low in energy beside many of their compounds, so one that has been made can seem unstable, most of all where that element is among its competing phases."], "caution": "Some of these results are doubtful; see the notes after them.", "values": {"sites": {"Zr": {"Vzz_1e21_V_per_m2": 9.57, "asymmetry": 0.47, "isotope": "91Zr", "quadrupole_coupling_size_MHz": 40.7, "highest_NQR_line_MHz": 11.8}, "Ta1": {"Vzz_1e21_V_per_m2": -24.3, "asymmetry": 0.89, "isotope": "181Ta", "quadrupole_coupling_size_MHz": 1865, "highest_NQR_line_MHz": 365}, "Ta2": {"Vzz_1e21_V_per_m2": 8.83, "asymmetry": 0.05, "isotope": "181Ta", "quadrupole_coupling_size_MHz": 677, "highest_NQR_line_MHz": 145}, "Co": {"Vzz_1e21_V_per_m2": 1.57, "asymmetry": 0.35, "Vzz_axis": "at 49° to its shortest bond (to Co)", "isotope": "59Co", "quadrupole_coupling_size_MHz": 16.0, "highest_NQR_line_MHz": 3.38}}}, "structure": {"cell": {"a": 5.081, "b": 8.789, "c": 8.538}, "sites": [["Zr", "4a", 0, 0, 0], ["Ta", "4a", 0, 0, 0.3278], ["Ta", "8c", 0, 0.1616, 0.6597], ["Co", "8b", 0.25, 0.25, 0.4079]], "relaxed_in": "r²SCAN", "starting_structure": "a calculated one from the Open Quantum Materials Database"}, "ground_state": {"method": "r²SCAN", "program": "dft", "energy_above_hull_meV_per_atom": 64, "magnetic_order": "none"}, "notes_on_the_results": {"notes": ["By Löwdin's projections, Co's d orbitals hold 7.87 electrons, and dxy + dx²−y² − (dxz + dyz)/2 − dz² is −0.03, with z along the axis of Vzz. These counts move charge from anions to cations, so they compare only between sites with like neighbours, and to about 0.03 electron. A positive imbalance makes Vzz more positive, but uneven p orbitals, which aren't counted, often outweigh it.", "At Zr, Ta1 and Ta2, a coarser mesh of k-points may change the gradient by up to a quarter, or by 0.04 × 10²¹ V/m² where it is small.", "Where the asymmetry is near 1, Vzz's sign and axis say little."]}, "run_times": {"this_property": ["r²SCAN single point with electric field gradients, 2 runs (6 atoms): 19 s (13×13×13 k-mesh) and 28 s (17×17×17 k-mesh) on 16 vCPUs (AMD EPYC).", "r²SCAN single point (6 atoms, 10×10×10 k-mesh): 38 s on 4 vCPUs (AMD EPYC).", "Together these used 15 vCPU-minutes."]}}